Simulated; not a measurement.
{"material": "AlN with Mg on 8.33% of the cation sites and Ge on 8.33% of the cation sites, stress-free", "series": ["AlN with 4 Mg on cation sites and 4 X on cation sites, in a cell of 48 formula units, stress-free: the element X changes", "AlN with 4 X on cation sites and 4 Ge on cation sites, in a cell of 48 formula units, stress-free: the element X changes", "AlN with n Mg on cation sites and n Ge on cation sites, in a cell of 48 formula units, stress-free: the number n changes"], "method": "Plane-wave PAW DFT in our DFT code, with static nuclei, in a neutral periodic cell of 48 formula units, Al40Mg4Ge4N48. Structures were searched with the learned potential PET-MAD, which also proposed the steps, and relaxed on r²SCAN+rVV10's forces at the k-point (¼, ¼, ¼). Values in r²SCAN, PBEsol and LDA are each relaxed again in that functional, on its own lattice, and HSE06's are single points on the r²SCAN+rVV10 structures. Energies, gaps and charges are taken on four k-points that include Γ, after a search for lower electronic states, which also tries spin in the main method, and in the others if the gap is narrow. A gap is between the last filled and the first empty level there, a defect's included. The smooth cutoff is centred at 570 eV, or 510 eV in HSE06. The cell's size and c/a are free, and it keeps its hexagonal shape. The cations are in one fixed quasi-random arrangement. Coordinations are Hoppe's effective ones, with their weighted bond lengths. The dopants' and vacancies' sites aren't searched again in the reversed state, so it can differ in energy. Uniform reversal is a climbing elastic band on which the columns of atoms along c are held in step. The atoms are otherwise free. A barrier is its top over the starting state. That top wasn't tested for a second unstable direction, so a lower way may lie beside it. The polarisation is half the charge that a reversal moves along c, by Berry phases. Those phases, and the images' and the reversed state's energies, are at (¼, ¼, ¼). The steepest slope is the field along c at which the band's own path would run downhill throughout. Nothing is relaxed in a field, so it only estimates the intrinsic coercive field. Real films switch by nuclei and moving walls, at lower fields. The free path holds no atoms, and its barrier depends on the cell's size. It was searched with PET-MAD, on which its way between the saddles rests. The other methods have only the saddle that is highest in the main one.", "known_errors": ["The checks against measurements give mean differences, for r²SCAN+rVV10 unless another method is named. Our marks were set beforehand. A value's is in brackets, and changes between compositions or stresses have to be within 50% of their size, with 80% going the right way.", "The polarisation, against the remanent one of AlScN, AlBN, AlYN, AlGdN, GaScN and ZnMgO films: 7% off on 15 values (mark 10%); the changes are 37% off; 6 of 6 go the right way. This met our marks.", "The steepest slope of a uniform reversal's energy against its polarisation, in stress-free cells, against alloy films' coercive fields: 4.0 times as large on 9 values (mark 50%). This missed our marks. In clamped AlScN it's 6 times. Films switch by nuclei and moving walls.", "That slope's relative changes, against those of coercive fields: the changes are 39% off; 12 of 14 go the right way. This met our marks.", "Barriers have no measured values. Other dopants weren't checked, nor the effects of vacancies.", "VASP's r²SCAN+rVV10 differs by 1% on 6 barriers (of 228 meV per formula unit on average).", "In undoped crystals, on 24 barriers (of 409 meV per formula unit on average), the differences from the RPA are 3% for r²SCAN+rVV10, 4% for r²SCAN, 8% for PBEsol, 4% for LDA and 2% for HSE06.", "The free path is searched twice, the second time harder, and the lower sound one is kept. ", "Our DFT code warns that the Berry phases' mesh is coarse, but 2×2×4 k-points changed 7 polarisations by 0.2% at most.", "Another quasi-random arrangement of the dopants changed 12 uniform barriers by 4% on average, and 19 meV per formula unit at most."], "starting_state": {"r²SCAN+rVV10": {"a_A": 3.125, "c_A": 5.01, "c_over_a": 1.603, "mean_u": 0.3815, "least_and_most_buckling_of_a_column_A": [0.51, 0.64], "volume_per_cation_site_A3": 21.19, "by_element": {"Al": {"coordination": 3.9, "bond_A": 1.888, "bader_charge_e": 2.5}, "Mg": {"coordination": 4.0, "bond_A": 2.031, "bader_charge_e": 1.69}, "Ge": {"coordination": 4.0, "bond_A": 1.878, "bader_charge_e": 2.06}, "N": {"coordination": 3.9, "bond_A": 1.895, "bader_charge_e": -2.4}}}, "gap_eV": {"r²SCAN+rVV10": 3.54, "HSE06": 4.41}}, "uniform_reversal": {"by the layered hexagonal structure": {"motion": "Each buckled layer flattens, and buckles the other way.", "barrier_meV_per_formula_unit": {"r²SCAN+rVV10": 228.0, "r²SCAN": 237.4, "PBEsol": 196.7, "LDA": 195.4, "HSE06": 226.9}, "polarisation_uC_per_cm2": {"r²SCAN+rVV10": 134.1, "r²SCAN": 133.8, "PBEsol": 133.0, "LDA": 135.1}, "steepest_slope_as_a_field_there_and_back_MV_per_cm": {"r²SCAN+rVV10": [31.1, 30.8], "r²SCAN": [31.8, 31.5], "PBEsol": [27.2, 27.2], "LDA": [27.6, 27.4]}, "reversed_state's_energy_meV_per_formula_unit": {"r²SCAN+rVV10": 2.2, "r²SCAN": 2.2, "PBEsol": 2.2, "LDA": 2.2}, "r²SCAN+rVV10": {"anions'_mean_travel_against_the_cations_A": 1.188, "effective_charge_of_an_anion_over_that_travel_e": -2.99, "images": {"charge_switched_uC_per_cm2": [0.0, 8.3, 20.7, 40.0, 67.8, 104.0, 136.7, 164.5, 200.4, 227.9, 247.2, 259.9, 268.1], "energy_meV_per_formula_unit": [0.0, 18.6, 68.5, 140.8, 205.0, 227.8, 224.7, 228.4, 205.6, 142.4, 71.3, 20.4, 2.2], "largest_force_left_eV_per_A": 0.06}}, "top": {"r²SCAN+rVV10": {"a_A": 3.289, "c_A": 4.262, "c_over_a": 1.296, "mean_u": 0.5254, "least_and_most_buckling_of_a_column_A": [-0.12, -0.09], "volume_per_cation_site_A3": 19.97, "by_element": {"Al": {"coordination": 4.3, "bond_A": 1.931, "bader_charge_e": 2.52}, "Mg": {"coordination": 4.6, "bond_A": 2.054, "bader_charge_e": 1.71}, "Ge": {"coordination": 4.5, "bond_A": 1.922, "bader_charge_e": 2.15}, "N": {"coordination": 4.3, "bond_A": 1.938, "bader_charge_e": -2.42}}}, "gap_eV": {"r²SCAN+rVV10": 2.81, "HSE06": 3.65}}}}, "lowest_free_path_found": {"search": "PET-MAD relaxed 10 paths, towards 1 reversed state. The one that was kept, by its r²SCAN+rVV10 top, began as the route by the layered hexagonal structure, taken by single columns. It has 20 high summits in PET-MAD, of which r²SCAN+rVV10 refined 1.", "barrier_meV_per_formula_unit": {"r²SCAN+rVV10": 88.4, "r²SCAN": 85.0, "PBEsol": 85.3, "LDA": 88.7, "HSE06": 85.1}, "r²SCAN+rVV10": {"barrier_eV_per_cell": 4.24, "barrier_over_the_lowest_uniform_one": 0.39, "columns_at_the_top": {"under a fifth of the way": 9, "on their way": 1, "over four fifths of the way": 14}}, "top": {"r²SCAN+rVV10": {"a_A": 3.136, "c_A": 5.066, "c_over_a": 1.615, "mean_u": 0.5213, "least_and_most_buckling_of_a_column_A": [-0.67, 0.65], "volume_per_cation_site_A3": 21.58, "by_element": {"Al": {"coordination": 3.9, "bond_A": 1.884, "bader_charge_e": 2.5}, "Mg": {"coordination": 3.9, "bond_A": 2.031, "bader_charge_e": 1.69}, "Ge": {"coordination": 3.9, "bond_A": 1.877, "bader_charge_e": 2.07}, "N": {"coordination": 3.9, "bond_A": 1.891, "bader_charge_e": -2.4}}}, "gap_eV": {"r²SCAN+rVV10": 3.29, "HSE06": 4.15}}}, "changes": {"from": "AlN, stress-free", "the barrier to uniform reversal by the layered hexagonal structure, in meV per formula unit": {"r²SCAN+rVV10": 1.8, "r²SCAN": 2.6, "PBEsol": 2.2, "LDA": 1.3, "HSE06": 3.3, "methods_agree_on_the_sign": "too close to tell"}, "the barrier on the lowest free path found, in meV per formula unit": {"r²SCAN+rVV10": -6.6, "r²SCAN": -6.4, "PBEsol": -7.2, "LDA": -7.3, "HSE06": -6.9, "methods_agree_on_the_sign": "yes"}, "the polarisation that reverses by the layered hexagonal structure, in μC/cm²": {"r²SCAN+rVV10": -0.9, "r²SCAN": -0.9, "PBEsol": -0.8, "LDA": -0.9, "methods_agree_on_the_sign": "yes"}}, "r²SCAN+rVV10_structure_at_the_top_by_the_layered_hexagonal_structure": {"cell_A": [[9.868, 0.0, 0.0], [0.0, 11.395, 0.0], [0.0, 0.0, 8.524]], "fractional_positions": {"Al": "0.0020 0.9992 0.9656; 0.1673 0.2474 0.9658; 0.0005 0.1670 0.2142; 0.1659 0.4147 0.2104; 0.9975 0.9997 0.4621; 0.1665 0.2492 0.4619; 0.0004 0.1660 0.7135; 0.1623 0.4113 0.7178; 0.0017 0.5013 0.9583; 0.1635 0.7537 0.9554; 0.0002 0.6656 0.2163; 0.1677 0.9188 0.2202; 0.9997 0.5006 0.4699; 0.1630 0.7507 0.4730; 0.9989 0.6671 0.7115; 0.1643 0.9201 0.7068; 0.3321 0.9981 0.9665; 0.4986 0.2498 0.9584; 0.3344 0.1662 0.2181; 0.4984 0.4147 0.2131; 0.4995 0.2492 0.4688; 0.3324 0.1639 0.7095; 0.3327 0.4985 0.9466; 0.5005 0.7514 0.9506; 0.4999 0.9191 0.2162; 0.5034 0.7506 0.4787; 0.5023 0.9202 0.7109; 0.8332 0.2497 0.9580; 0.6639 0.1679 0.2109; 0.6689 0.9997 0.4646; 0.8325 0.2482 0.4705; 0.6657 0.1642 0.7166; 0.8358 0.4162 0.7122; 0.6655 0.4998 0.9507; 0.8371 0.7503 0.9589; 0.8323 0.9196 0.2081; 0.6677 0.5003 0.4783; 0.8354 0.7535 0.4696; 0.6722 0.6690 0.7103; 0.8341 0.9193 0.7189", "Mg": "0.3339 0.0000 0.4632; 0.5015 0.4125 0.7156; 0.3310 0.6705 0.7166; 0.6654 0.0003 0.9648", "Ge": "0.3324 0.6645 0.2119; 0.3326 0.4993 0.4821; 0.8349 0.4160 0.2146; 0.6687 0.6659 0.2169", "N": "0.9983 0.0018 0.2260; 0.1651 0.2515 0.2250; 0.9996 0.1676 0.4747; 0.1654 0.4175 0.4755; 0.9999 0.0030 0.7273; 0.1642 0.2483 0.7285; 0.9983 0.1678 0.9786; 0.1661 0.4174 0.9770; 0.9980 0.4981 0.2292; 0.1685 0.7466 0.2298; 0.9984 0.6645 0.4732; 0.1558 0.9121 0.4717; 0.9995 0.4997 0.7245; 0.1548 0.7559 0.7247; 0.0005 0.6645 0.9802; 0.1648 0.9157 0.9823; 0.3332 0.0006 0.2196; 0.4998 0.2516 0.2293; 0.3314 0.1771 0.4749; 0.4996 0.4203 0.4679; 0.3316 0.9983 0.7329; 0.4995 0.2392 0.7250; 0.3328 0.1679 0.9794; 0.4992 0.4206 0.9834; 0.3304 0.5007 0.2348; 0.5014 0.7436 0.2334; 0.3330 0.6651 0.4689; 0.5094 0.9110 0.4730; 0.3217 0.4947 0.7204; 0.5120 0.7524 0.7221; 0.3328 0.6648 0.9824; 0.4911 0.9089 0.9814; 0.6683 0.0018 0.2320; 0.8338 0.2544 0.2301; 0.6677 0.1687 0.4752; 0.8344 0.4163 0.4746; 0.6691 0.0006 0.7187; 0.8346 0.2518 0.7238; 0.6677 0.1789 0.9782; 0.8344 0.4188 0.9783; 0.6707 0.4999 0.2323; 0.8317 0.7487 0.2294; 0.6703 0.6655 0.4718; 0.8353 0.9162 0.4773; 0.6781 0.5055 0.7228; 0.8351 0.7498 0.7244; 0.6680 0.6655 0.9815; 0.8437 0.9105 0.9761"}}, "run_times": ["one route's r²SCAN+rVV10 relaxations and elastic bands in our DFT code, with starts and steps from PET-MAD (96 atoms): 737 s on 8 vCPUs (AMD EPYC 9755).", "a search for paths with PET-MAD, and its r²SCAN+rVV10 saddles in our DFT code, 2 runs (96 atoms): 2,528 to 6,898 s each on 16 vCPUs (AMD EPYC 9755, Intel Xeon Platinum 8488C).", "r²SCAN+rVV10 single points in our DFT code, with a search for lower electronic states and Bader charges (96 atoms): 505 s on 8 vCPUs (AMD EPYC 9755).", "the phases, bands and saddle relaxed again in r²SCAN, in our DFT code, with steps from PET-MAD (96 atoms): 376 s on 8 vCPUs (AMD EPYC 9755).", "r²SCAN single points in our DFT code, with a search for lower electronic states (96 atoms): 128 s on 8 vCPUs (AMD EPYC 9755).", "the phases, bands and saddle relaxed again in PBEsol, in our DFT code, with steps from PET-MAD (96 atoms): 318 s on 8 vCPUs (AMD EPYC 9755).", "PBEsol single points in our DFT code, with a search for lower electronic states (96 atoms): 60 s on 8 vCPUs (AMD EPYC 9755).", "the phases, bands and saddle relaxed again in LDA, in our DFT code, with steps from PET-MAD (96 atoms): 218 s on 8 vCPUs (AMD EPYC 9755).", "LDA single points in our DFT code, with a search for lower electronic states (96 atoms): 65 s on 8 vCPUs (AMD EPYC 9755).", "HSE06 single points in our DFT code, with a search for lower electronic states (96 atoms): 31 s on one H100.", "r²SCAN+rVV10 single points in our DFT code, with a search for lower electronic states and Berry phases (96 atoms): 155 s on 8 vCPUs (AMD EPYC 9755).", "r²SCAN single points in our DFT code, with a search for lower electronic states and Berry phases (96 atoms): 151 s on 8 vCPUs (AMD EPYC 9755).", "PBEsol single points in our DFT code, with a search for lower electronic states and Berry phases (96 atoms): 82 s on 8 vCPUs (AMD EPYC 9755).", "LDA single points in our DFT code, with a search for lower electronic states and Berry phases (96 atoms): 108 s on 8 vCPUs (AMD EPYC 9755)."]}